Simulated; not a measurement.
{"formula": "La2CoMnO6", "space_group": "P2_1/c", "property": "electronic permittivity and Born charges", "method": {"name": "HSE06 perturbation theory, with the ions held, on the structure from r²SCAN+U (U = 2.3 eV on Co and 1.7 eV on Mn), in its magnetic order", "program": "dft", "known_error": "In our tests of HSE06 on 15 magnetic insulators, beside four in which it gave no value or didn't finish, the electronic permittivity was typically 6% from the measured one, and no crystal's mean error was much over 10%, except in two compounds of Eu, whose values were 20 and 51% too high."}, "notes": ["The indices and the reflectance, at normal incidence, hold well below the gap and above the vibrations, and the polarisability is by Clausius and Mossotti's relation. A single permittivity is a mean over directions, and the single index and the reflectance follow from the mean electronic permittivity. The principal indices are listed lowest first, and the birefringence is their spread.", "Tensors have x along a and y in the plane of a and b, and a Born tensor is that of the atom at its site's listed position, with a row for each direction of the field. An element's sites are numbered in the structure's order.", "The structure's stability wasn't tested in HSE06.", "The remaining notes are on the crystal's structure and ground state.", "In our tests on oxides, the gap in r²SCAN with a U missed measured ones by 0.5 eV on average, and was about as often too wide as too narrow.", "r²SCAN+U can choose the wrong magnetic order, or give one to a crystal that really has none."], "structure": {"cell": {"a": 5.521, "b": 5.518, "c": 9.559, "beta": 125.54}, "sites": [["La", "4e", 0.2443, 0.0294, 0.7502], ["Co", "2a", 0, 0, 0], ["Mn", "2d", 0.5, 0, 0.5], ["O", "4e", 0.1948, 0.2133, 0.4629], ["O", "4e", 0.2508, 0.7299, 0.4617], ["O", "4e", 0.3298, 0.0107, 0.2595]], "relaxed_in": "r²SCAN+U (U = 2.3 eV on Co and 1.7 eV on Mn)", "starting_structure": "a calculated one from the Materials Project"}, "values": {"electronic_permittivity": 5.87, "refractive_index": 2.42, "principal_refractive_indices": [2.412, 2.42, 2.435], "birefringence": 0.023, "reflectance_below_the_gap": 0.173, "electronic_polarisability_Å3_per_formula_unit": 17.5, "electronic_permittivity_tensor": [[5.92, 0, 0.02], [0, 5.86, 0], [0.02, 0, 5.82]], "born_charges_e": [{"site": "La", "mean": 4.3, "tensor": [[4.48, 0.23, 0.21], [0.19, 4.25, -0.01], [-0.19, 0.15, 4.17]]}, {"site": "Co", "mean": 2.55, "tensor": [[2.52, 0.07, -0.09], [0.02, 2.58, -0.06], [0.04, -0.09, 2.55]]}, {"site": "Mn", "mean": 4.17, "tensor": [[4.19, 0.16, 0.21], [0.01, 4.12, -0.09], [-0.08, -0.02, 4.19]]}, {"site": "O1", "mean": -2.55, "tensor": [[-3.0, 0.56, -0.26], [0.71, -2.59, 0.22], [-0.19, 0.01, -2.07]]}, {"site": "O2", "mean": -2.55, "tensor": [[-2.53, -0.72, -0.29], [-0.59, -3.04, -0.43], [-0.18, -0.27, -2.08]]}, {"site": "O3", "mean": -2.55, "tensor": [[-2.3, 0.13, 0.28], [0.15, -1.97, 0.1], [0.57, 0.12, -3.39]]}]}, "measured": ["Measured: electronic permittivity 3.84 (monoclinic double perovskite, ceramic, 300 K, infrared reflectivity).", "Measured: electronic permittivity 4.9 (monoclinic ordered double perovskite, ceramic, 300 K, infrared reflectivity fit)."], "ground_state": {"method": "r²SCAN+U", "program": "dft", "energy_above_hull_meV_per_atom": 0, "magnetic_order": "ferromagnetic"}, "run_times": {"this_property": ["HSE06 single point (20 atoms, 24 k-points, spin-polarised): 5.4 min on 16 vCPUs (AMD EPYC).", "HSE06 DFPT permittivity and Born charges with their ground state, 2 runs (20 atoms, spin-polarised): 37 min (24 k-points) and 48 min (80 k-points) on 32 vCPUs (AMD EPYC).", "PBEsol+U single point, 4 runs (20 atoms, spin-polarised): from 11 s (24 k-points, light settings) to 23 s (36 k-points) on 4 vCPUs (AMD EPYC), summing to 73 s.", "PBEsol+U single point (20 atoms, 150 k-points, spin-polarised): 18 s on 16 vCPUs (AMD EPYC).", "PBEsol+U search for the lowest filling of the orbitals, 2 runs (20 atoms, 12 k-points, spin-polarised, light settings): 12 to 94 s each on 4 vCPUs (AMD EPYC).", "PBEsol+U single point with band energies, 3 runs (20 atoms, 150 k-points, spin-polarised): from 17 s (bands at 10 k-points) to 30 s (bands at 93 k-points) on 16 vCPUs (AMD EPYC), summing to 69 s.", "PBEsol+U DFPT permittivity and Born charges with their ground state (20 atoms, 24 k-points, spin-polarised): 2.1 min on 16 vCPUs (AMD EPYC).", "PBEsol+U DFPT permittivity and Born charges with their ground state (20 atoms, 72 k-points, 800-point k-mesh for the field's response in a reduced basis, spin-polarised): 11 min on 32 vCPUs (AMD EPYC).", "Together these used 54 vCPU-hours."]}}